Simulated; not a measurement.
{"material": "amorphous SiO₂/largely crystalline HfO₂ with an oxide layer of 75% Nb and 25% Mg", "family": "dipole layers between amorphous silica and largely crystalline hafnia", "design": {"dopant": "Mg", "codopant": "Nb", "share": 75}, "added_cations_1e14_per_cm2": {"Mg": 1.81, "Nb": 5.44}, "method": "Learned potentials made this structure. NEP89 quenched the two films, and PET-MAD relaxed them, and then, with every mass set to 25 u, melted the middle of the stack at 5000 K, held it at 3200 K for 4.5 ps, cooled it to 1400 K in 9 ps and then to 100 K, and relaxed it. r²SCAN at 500 eV (PAW, Γ point, dipole correction) then relaxed it for up to 12 steps, towards 0.12 eV/Å. Atoms tagged 0 stayed where the potentials put them, and those tagged 2 moved as one body. The undoped stacks' and crystalline oxides' values were calculated beforehand in the DFT code, with the same PAW files. A threshold shift is the vacuum step of a blank, which is the same stack with a layer of HfO₂, less this stack's.", "check_against_measurements": "This method missed its check: for six elements, differences between mean shifts were 0.32 V off, where 0.25 was allowed and predicting no change gives 0.44. That supports a large change's direction, and not its size. The other quantities are unchecked. No measured shift was compared for Nb.", "limits": "There is no silicon channel, gate metal or fixed charge, and the layer was put at the interface by hand. The potentials have no explicit long-range electrostatics. PET-MAD's energies favour large dipoles more than r²SCAN's do, so it probably exaggerates differences between layers. The slab's free faces can set its gap. The melt's height is fixed by an assumed volume for each oxide, which the added thickness mostly repeats.", "note": "This is one small glass. Its step scatters from glass to glass by 0.6 to 1.2 V, depending on the layer, so only the mean of many is a prediction. A state's shares are as the DFT code divides it among the atoms, and another division would give other shares.", "zero_of_the_shifts": "The blank only adds HfO₂ to HfO₂, which should shift nothing, yet its vacuum step lies 0.26 ± 0.05 V from that of the stack with no layer, for an unknown cause. So the zero of these shifts is unsure by about that much, and those from the blank were mostly more negative than the measured ones. This layer's mean shift is negative from the blank and positive from the stack with no layer, so the calculation doesn't show which way it moves a threshold.", "threshold_shift_of_all_cells_V": {"mean": -0.23, "standard_error": 0.07, "cells": 128, "mean_from_the_stack_with_no_layer": 0.035}, "r2SCAN": {"vacuum_step_hafnia_less_silica_eV": -1.171, "slab_gap_eV": 3.082, "highest_filled_state_shares": {"Si": 0.0, "O": 0.94, "Hf": 0.06, "Nb": 0.0, "Mg": 0.0}, "lowest_empty_state_shares": {"Si": 0.0, "O": 0.29, "Hf": 0.02, "Nb": 0.69, "Mg": 0.0}, "threshold_shift_V": -0.372, "largest_force_left_eV_per_angstrom": 0.114, "dopants": {"Mg": {"effective_coordination_number": 3.92, "oxygen_bond_angstrom": 1.971, "share_of_its_oxygens_on_Si": 0.5, "share_of_its_oxygens_on_Hf": 0.25}, "Nb": {"effective_coordination_number": 4.2, "oxygen_bond_angstrom": 1.9, "share_of_its_oxygens_on_Si": 0.26, "share_of_its_oxygens_on_Hf": 0.43}}, "Si_O_Si_bridges": 44, "oxygens_on_one_Si": 8, "O_O_bonds": 0}, "structure_from_the_learned_potentials": {"cell_angstrom": [10.5, 10.5, 29.0], "elements": "Si O Si Si Si O O O O Si O O Si O O O O O Si O O Si O O Si Si O Si O Si O O O O Si O O Si O Si O O O Si Si O Si Si Si O Si O O O Si O O O O O O O O Si O O O O O Si O O Hf O Hf O O O O O O Hf O O O Hf Hf O Hf O O Hf Hf Hf O O Hf O Hf O O Hf Hf Hf O Hf O O O Hf O O Hf Hf Hf O O O O O O Hf O O Hf O O O O O O O O O O Hf O O Hf Hf O O O O O O O Nb Nb O O O O Mg Nb O O Mg O O Nb O O O O Nb O Nb O", "tags": "0000100111000100000111001101100111011011100001101100001110011011110010002212121222122121222221112111211221222211221221211221112222211111121111111111111111111111111111111", "positions_angstrom": [[8.664, 9.329, 6.064], [10.185, 8.838, 6.003], [7.684, 6.596, 5.917], [7.259, 2.282, 8.342], [7.779, 8.985, 11.424], [2.057, 10.131, 5.985], [5.978, 1.662, 7.549], [2.687, 5.595, 11.103], [4.494, 7.468, 11.684], [2.815, 2.387, 8.875], [9.453, 3.037, 5.07], [3.985, 9.291, 7.46], [4.941, 5.082, 6.09], [10.171, 10.375, 9.26], [10.035, 4.465, 7.319], [1.264, 8.725, 8.048], [8.048, 9.364, 7.584], [1.68, 3.224, 8.116], [7.469, 8.053, 8.383], [3.25, 8.277, 16.657], [3.577, 7.3, 9.276], [1.314, 1.424, 15.126], [6.226, 5.941, 5.574], [8.746, 0.332, 5.453], [5.276, 4.365, 9.003], [3.963, 6.416, 10.583], [8.416, 2.32, 7.227], [9.216, 0.773, 10.203], [4.174, 3.198, 9.133], [5.539, 1.998, 6.003], [4.389, 0.881, 5.733], [0.41, 5.767, 12.461], [0.016, 7.91, 10.358], [7.89, 1.407, 9.534], [3.386, 0.126, 6.774], [2.264, 1.997, 10.319], [0.532, 4.867, 9.808], [2.026, 5.938, 5.937], [8.642, 10.338, 11.384], [4.82, 9.056, 11.573], [6.757, 3.708, 8.935], [6.88, 1.986, 5.08], [7.811, 8.13, 5.315], [4.512, 8.522, 8.761], [0.859, 4.606, 8.233], [10.131, 1.94, 10.868], [1.131, 2.083, 11.437], [1.22, 8.806, 6.427], [1.195, 5.021, 11.275], [5.151, 5.36, 10.267], [9.922, 4.499, 5.69], [8.8, 5.603, 5.294], [1.813, 5.718, 7.538], [5.887, 7.891, 8.242], [2.123, 9.952, 12.092], [1.272, 3.57, 12.098], [6.325, 9.32, 12.087], [4.932, 5.23, 7.693], [3.539, 5.602, 5.471], [1.877, 9.657, 10.526], [1.542, 0.922, 12.479], [0.9, 5.006, 5.174], [4.788, 9.511, 10.013], [0.675, 9.082, 9.528], [7.717, 8.232, 9.986], [8.49, 8.118, 12.601], [4.967, 3.49, 5.779], [1.839, 7.519, 5.684], [1.36, 8.853, 13.067], [8.409, 1.913, 5.656], [7.998, 6.759, 7.531], [3.024, 1.074, 8.018], [6.232, 5.228, 22.404], [7.343, 3.478, 22.114], [4.706, 0.168, 19.761], [10.064, 10.476, 21.916], [8.079, 3.909, 19.161], [7.674, 1.729, 23.928], [5.915, 3.489, 17.82], [4.865, 1.726, 23.88], [10.064, 3.471, 21.912], [3.567, 10.475, 23.503], [0.855, 8.681, 16.275], [2.095, 10.475, 22.111], [7.345, 10.48, 22.114], [1.951, 8.476, 18.254], [0.98, 1.725, 22.393], [5.932, 5.586, 20.075], [0.982, 8.725, 22.396], [2.423, 8.726, 23.926], [2.422, 1.728, 23.919], [8.819, 3.475, 23.501], [0.981, 5.224, 22.394], [9.801, 3.269, 19.913], [8.717, 8.849, 19.964], [3.864, 7.878, 14.351], [6.232, 8.73, 22.402], [5.788, 7.289, 17.924], [9.883, 7.083, 19.914], [8.372, 6.671, 18.681], [4.816, 10.478, 21.92], [4.663, 7.14, 19.766], [9.408, 6.478, 16.663], [8.819, 10.478, 23.503], [7.676, 5.226, 23.93], [2.052, 1.79, 18.556], [10.117, 1.726, 23.872], [4.866, 5.227, 23.879], [2.094, 6.975, 22.112], [6.229, 1.729, 22.403], [6.366, 0.072, 18.283], [0.408, 5.222, 20.138], [3.568, 6.974, 23.504], [3.565, 3.475, 23.503], [10.09, 10.402, 19.74], [10.062, 6.974, 21.912], [4.865, 8.725, 23.876], [3.556, 8.927, 19.451], [2.422, 5.225, 23.925], [2.543, 0.289, 15.011], [6.083, 1.648, 20.271], [8.821, 6.976, 23.504], [7.675, 8.732, 23.93], [0.7, 1.679, 20.286], [1.602, 5.023, 18.133], [2.931, 6.445, 18.865], [4.814, 6.976, 21.919], [10.117, 5.224, 23.869], [4.814, 3.476, 21.921], [2.094, 3.477, 22.108], [10.117, 8.721, 23.872], [0.574, 5.126, 16.337], [0.769, 8.565, 20.221], [6.024, 8.712, 20.19], [3.322, 1.514, 20.005], [7.349, 8.794, 18.453], [8.791, 1.5, 19.629], [7.344, 6.979, 22.119], [7.091, 2.035, 18.584], [6.832, 5.235, 18.233], [7.981, 5.23, 16.585], [8.061, 8.082, 16.583], [0.564, 3.328, 18.437], [10.405, 0.927, 14.522], [1.271, 10.345, 18.58], [9.183, 10.074, 17.797], [4.883, 1.973, 15.533], [0.725, 4.59, 14.346], [4.289, 0.341, 15.956], [8.268, 10.101, 14.97], [6.439, 7.255, 14.601], [0.798, 1.407, 16.688], [5.533, 9.489, 15.824], [10.378, 7.616, 12.251], [1.999, 8.203, 14.894], [9.482, 7.134, 14.718], [2.912, 3.574, 17.689], [4.489, 3.656, 16.521], [1.745, 2.958, 14.721], [8.238, 1.921, 16.745], [7.999, 8.265, 14.611], [4.626, 5.602, 16.096], [3.724, 0.627, 17.703], [0.435, 6.952, 18.145], [1.65, 6.474, 14.572], [4.919, 7.38, 15.809], [9.605, 4.114, 14.291], [9.352, 0.63, 16.197], [3.722, 9.924, 12.383]]}, "structure_after_r2SCAN": {"cell_angstrom": [10.5, 10.5, 29.0], "elements": "Si O Si Si Si O O O O Si O O Si O O O O O Si O O Si O O Si Si O Si O Si O O O O Si O O Si O Si O O O Si Si O Si Si Si O Si O O O Si O O O O O O O O Si O O O O O Si O O Hf O Hf O O O O O O Hf O O O Hf Hf O Hf O O Hf Hf Hf O O Hf O Hf O O Hf Hf Hf O Hf O O O Hf O O Hf Hf Hf O O O O O O Hf O O Hf O O O O O O O O O O Hf O O Hf Hf O O O O O O O Nb Nb O O O O Mg Nb O O Mg O O Nb O O O O Nb O Nb O", "tags": "0000100111000100000111001101100111011011100001101100001110011011110010002212121222122121222221112111211221222211221221211221112222211111121111111111111111111111111111111", "positions_angstrom": [[8.664, 9.329, 6.064], [10.185, 8.838, 6.003], [7.684, 6.596, 5.917], [7.259, 2.282, 8.342], [7.762, 8.981, 11.425], [2.057, 10.131, 5.985], [5.978, 1.662, 7.549], [2.677, 5.598, 11.121], [4.513, 7.462, 11.675], [2.814, 2.384, 8.874], [9.453, 3.037, 5.07], [3.985, 9.291, 7.46], [4.941, 5.082, 6.09], [10.172, 10.378, 9.258], [10.035, 4.465, 7.319], [1.264, 8.725, 8.048], [8.048, 9.364, 7.584], [1.68, 3.224, 8.116], [7.469, 8.053, 8.383], [3.129, 8.103, 16.593], [3.575, 7.298, 9.278], [1.214, 1.271, 15.066], [6.226, 5.941, 5.574], [8.746, 0.332, 5.453], [5.272, 4.361, 9.001], [3.959, 6.41, 10.586], [8.416, 2.32, 7.227], [9.21, 0.766, 10.207], [4.173, 3.193, 9.126], [5.539, 1.998, 6.003], [4.389, 0.881, 5.733], [0.352, 5.72, 12.427], [-0.016, 7.893, 10.319], [7.886, 1.4, 9.531], [3.386, 0.126, 6.774], [2.271, 1.984, 10.319], [0.533, 4.852, 9.805], [2.026, 5.938, 5.937], [8.645, 10.323, 11.387], [4.808, 9.055, 11.568], [6.758, 3.71, 8.928], [6.88, 1.986, 5.08], [7.811, 8.13, 5.315], [4.512, 8.522, 8.761], [0.859, 4.606, 8.233], [10.13, 1.936, 10.864], [1.134, 2.051, 11.428], [1.22, 8.806, 6.427], [1.191, 5.001, 11.27], [5.14, 5.349, 10.269], [9.922, 4.499, 5.69], [8.8, 5.603, 5.294], [1.813, 5.718, 7.538], [5.887, 7.891, 8.242], [2.088, 9.897, 12.09], [1.281, 3.545, 12.096], [6.309, 9.341, 12.086], [4.932, 5.23, 7.693], [3.539, 5.602, 5.471], [1.868, 9.627, 10.517], [1.514, 0.877, 12.466], [0.9, 5.006, 5.174], [4.772, 9.518, 10.01], [0.661, 9.073, 9.519], [7.7, 8.24, 9.983], [8.442, 8.053, 12.57], [4.967, 3.49, 5.779], [1.839, 7.519, 5.684], [1.305, 8.776, 13.016], [8.409, 1.913, 5.656], [7.998, 6.759, 7.531], [3.024, 1.074, 8.018], [6.042, 5.002, 22.328], [7.154, 3.252, 22.037], [4.541, -0.047, 19.683], [9.875, 10.25, 21.84], [7.922, 3.69, 19.086], [7.484, 1.503, 23.851], [5.756, 3.263, 17.746], [4.675, 1.5, 23.803], [9.874, 3.245, 21.836], [3.378, 10.249, 23.426], [0.739, 8.543, 16.232], [1.906, 10.249, 22.034], [7.155, 10.254, 22.038], [1.804, 8.264, 18.192], [0.79, 1.499, 22.317], [5.756, 5.367, 19.996], [0.792, 8.499, 22.319], [2.233, 8.5, 23.849], [2.233, 1.502, 23.842], [8.63, 3.25, 23.424], [0.792, 4.998, 22.318], [9.645, 3.054, 19.837], [8.564, 8.635, 19.869], [3.736, 7.705, 14.295], [6.043, 8.504, 22.326], [5.625, 7.075, 17.849], [9.724, 6.87, 19.83], [8.201, 6.45, 18.612], [4.626, 10.252, 21.843], [4.496, 6.925, 19.694], [9.235, 6.26, 16.592], [8.629, 10.252, 23.426], [7.486, 5.001, 23.854], [1.915, 1.592, 18.498], [9.927, 1.5, 23.796], [4.676, 5.001, 23.802], [1.904, 6.749, 22.036], [6.039, 1.503, 22.327], [6.209, -0.147, 18.198], [0.254, 5.009, 20.063], [3.378, 6.749, 23.428], [3.376, 3.249, 23.426], [9.936, 10.195, 19.653], [9.873, 6.748, 21.836], [4.676, 8.499, 23.799], [3.405, 8.712, 19.391], [2.233, 4.999, 23.848], [2.438, 0.124, 14.957], [5.926, 1.421, 20.188], [8.632, 6.75, 23.427], [7.486, 8.506, 23.853], [0.536, 1.473, 20.209], [1.442, 4.813, 18.049], [2.766, 6.252, 18.777], [4.625, 6.75, 21.843], [9.928, 4.998, 23.792], [4.625, 3.25, 21.844], [1.905, 3.251, 22.031], [9.928, 8.495, 23.795], [0.416, 4.916, 16.262], [0.606, 8.343, 20.147], [5.864, 8.484, 20.116], [3.169, 1.3, 19.954], [7.181, 8.577, 18.385], [8.636, 1.29, 19.55], [7.154, 6.753, 22.043], [6.938, 1.813, 18.51], [6.67, 5.001, 18.168], [7.795, 5.034, 16.497], [7.909, 7.89, 16.525], [0.407, 3.124, 18.358], [10.304, 0.787, 14.455], [1.141, 10.139, 18.536], [9.07, 9.887, 17.711], [4.787, 1.748, 15.478], [0.633, 4.457, 14.267], [4.187, 0.128, 15.903], [8.172, 9.925, 14.917], [6.304, 7.081, 14.51], [0.703, 1.219, 16.63], [5.432, 9.27, 15.761], [10.319, 7.561, 12.198], [1.896, 8.081, 14.86], [9.34, 6.972, 14.681], [2.768, 3.38, 17.621], [4.34, 3.444, 16.427], [1.64, 2.812, 14.69], [8.124, 1.738, 16.688], [7.859, 8.103, 14.565], [4.489, 5.398, 16.0], [3.593, 0.433, 17.641], [0.271, 6.748, 18.061], [1.523, 6.349, 14.576], [4.803, 7.176, 15.741], [9.519, 3.989, 14.148], [9.252, 0.465, 16.129], [3.689, 9.881, 12.393]]}, "run_times": ["melt and quench of 2 cells with the learned potential PET-MAD, 64 runs (169 atoms): 3,470 to 7,090 s each on 4 vCPUs (AMD EPYC, Intel Xeon).", "r²SCAN relaxation, 128 runs (169 atoms): 114 to 1,054 s each on 16 vCPUs (AMD EPYC, Intel Xeon).", "HSE06 single point, 4 runs (169 atoms): 475 to 845 s each on 16 vCPUs (AMD EPYC, Intel Xeon)."]}